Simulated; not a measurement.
{"formula": "Bi2Se2S", "space_group": "Immm", "property": "Seebeck coefficient against doping and temperature", "of": {"carriers": "holes"}, "method": {"name": "Boltzmann equation at a constant relaxation time, on r²SCAN's bands with spin–orbit coupling and without rVV10", "program": "The DFT code and BoltzTraP2 26.3.1", "known_error": "In our tests on six undoped semimetals at 300 K, it had the wrong sign in four, and missed the measured coefficients by 9 to 177 μV/K. In later tests with the DFT code on ScAs and WSi₂, whose bands overlap by over 1 eV, it had the right signs, and missed their small coefficients by up to 7 μV/K. In our tests on 18 doped crystals with gaps under 1 eV in r²SCAN, it missed 76 measured coefficients by 24 μV/K in the median, and nine in ten by under 100."}, "notes": ["The undoped values hang on the gap, and the coefficient above all on the assumption that electrons and holes have the same relaxation time.", "Each mass is that of one parabolic band with as many holes and the same conductivity or Seebeck coefficient. Those are of the holes alone, and count the undoped crystal's own among them.", "The values without an axis are for grains of all orientations side by side.", "While one sign of carrier conducts, the coefficient depends on how the relaxation time changes with energy, and not on its length. The second set of values has scattering in proportion to the density of states, which in doped crystals missed measurements by more, nearly always falling short, and sometimes had the wrong sign.", "Doping only moves the Fermi level in the static crystal's bands, which is crude at 10²¹ per cm³. Phonon drag and polarons are left out, and whether the crystal can be so doped or so heated isn't calculated.", "The remaining notes are on the crystal's structure and ground state.", "Without spin–orbit coupling, the gap in r²SCAN+rVV10 of a compound of Pb, Bi or Po can be far wider than the real one, as it is in PbTe and Bi₂Te₃.", "With spin–orbit coupling a gap in r²SCAN+rVV10 is usually too narrow, so it needn't be nearer the real one than the gap without."], "caution": "Some of these results are doubtful; see the notes after them.", "values": {"net_doping_per_cm3": [1e+18, 1e+19, 1e+20, 1e+21], "seebeck_coefficient_microvolt_per_K": {"300 K": [92, 222, 119, 47], "600 K": [-23, 66, 200, 93], "900 K": [-69, -46, 132, 126]}, "seebeck_coefficient_with_scattering_by_density_of_states_microvolt_per_K": {"300 K": [-60, 26, 4, 1], "600 K": [-68, -66, -11, -8], "900 K": [-62, -64, -61, -19]}, "seebeck_coefficient_by_axis_microvolt_per_K": {"a": {"300 K": [12, 248, 187, 94], "600 K": [0, 114, 299, 157], "900 K": [7, 40, 246, 188]}, "b": {"300 K": [96, 220, 112, 32], "600 K": [-29, 55, 183, 64], "900 K": [-88, -69, 99, 91]}, "c": {"300 K": [107, 223, 129, 63], "600 K": [14, 107, 228, 132], "900 K": [1, 28, 205, 172]}}, "conductivity_over_relaxation_time_1e18_per_ohm_m_s": {"300 K": [0.66, 2.1, 13, 64], "600 K": [3.4, 3.4, 10, 56], "900 K": [9.0, 8.7, 10, 47]}, "conductivity_over_relaxation_time_by_axis_1e18_per_ohm_m_s": {"a": {"300 K": [0.13, 0.32, 2.7, 35], "600 K": [0.97, 0.96, 3.3, 35], "900 K": [3.2, 3.1, 4.4, 33]}, "b": {"300 K": [1.7, 5.3, 34, 140], "600 K": [8.4, 8.3, 24, 110], "900 K": [21, 20, 22, 87]}, "c": {"300 K": [0.18, 0.59, 3.9, 22], "600 K": [0.94, 0.97, 3.1, 22], "900 K": [2.5, 2.5, 3.4, 20]}}, "undoped_seebeck_coefficient_microvolt_per_K": {"300 K": -10, "600 K": -32, "900 K": -71}, "undoped_seebeck_coefficient_with_scattering_by_density_of_states_microvolt_per_K": {"300 K": -77, "600 K": -67, "900 K": -62}, "undoped_seebeck_coefficient_by_axis_microvolt_per_K": {"a": {"300 K": -82, "600 K": -12, "900 K": 4}, "b": {"300 K": -5, "600 K": -39, "900 K": -91}, "c": {"300 K": 10, "600 K": 3, "900 K": -2}}, "undoped_conductivity_over_relaxation_time_1e18_per_ohm_m_s": {"300 K": 0.66, "600 K": 3.5, "900 K": 9.0}, "undoped_conductivity_over_relaxation_time_by_axis_1e18_per_ohm_m_s": {"a": {"300 K": 0.15, "600 K": 0.98, "900 K": 3.2}, "b": {"300 K": 1.6, "600 K": 8.5, "900 K": 21}, "c": {"300 K": 0.18, "600 K": 0.95, "900 K": 2.5}}, "undoped_carriers_of_each_sign_per_cm3": {"300 K": 1.1e+18, "600 K": 1e+19, "900 K": 3.7e+19}, "fermi_level_below_the_valence_band_top_eV": {"300 K": [-0.02, 0.03, 0.12, 0.26], "600 K": [-0.06, -0.04, 0.06, 0.24], "900 K": [-0.1, -0.09, -0.01, 0.2]}, "conductivity_mass_in_electron_masses": {"300 K": [0.13, 0.14, 0.21, 0.44], "600 K": [0.25, 0.25, 0.29, 0.5], "900 K": [0.4, 0.4, 0.42, 0.6]}, "seebeck_mass_in_electron_masses": {"300 K": [0.53, 0.61, 0.96, 1.6], "600 K": [1.0, 1.1, 1.2, 1.6], "900 K": [1.4, 1.4, 1.4, 1.6]}, "highest_power_factor_over_relaxation_time_1e10_W_per_m_K2_s": {"300 K": 21, "600 K": 55, "900 K": 76}, "doping_at_that_power_factor_per_cm3": {"300 K": 2e+20, "600 K": 4e+20, "900 K": 8e+20}, "seebeck_coefficient_at_that_power_factor_microvolt_per_K": {"300 K": 91, "600 K": 134, "900 K": 140}, "with_a_coefficient_of_at_least_100_microvolt_per_K": {"highest_power_factor_over_relaxation_time_1e10_W_per_m_K2_s": {"300 K": 21}, "doping_at_that_power_factor_per_cm3": {"300 K": 2e+20}, "seebeck_coefficient_at_that_power_factor_microvolt_per_K": {"300 K": 100}}, "gap_of_these_bands_eV": 0.03}, "structure": {"cell": {"a": 4.053, "b": 5.861, "c": 12.232}, "sites": [["Bi", "4i", 0, 0, 0.1607], ["Se", "4j", 0.5, 0, 0.3312], ["S", "2b", 0, 0.5, 0.5]], "relaxed_in": "r²SCAN+rVV10", "starting_structure": "a calculated one from the Open Quantum Materials Database"}, "ground_state": {"method": "r²SCAN+rVV10", "program": "dft", "energy_above_hull_meV_per_atom": 77, "magnetic_order": "none"}, "notes_on_the_results": {"notes": ["The undoped crystal's own electrons and holes change the coefficient by 10 μV/K or more up to 10¹⁹ per cm³ at 300 K, up to 10²⁰ at 600 K and up to 10²⁰ at 900 K, and the second set's often at heavier doping and lower temperature too. Those values, of which some even have their sign reversed, hang on the gap, and on giving electrons and holes the same relaxation time. r²SCAN usually makes a gap too narrow. HSE06 gives these bands a gap of 0.10 eV.", "The bands have a gap of 0.03 eV, against a gap of 0.63 eV without spin–orbit coupling. A narrow gap or an overlap can change much with the method, and these results with it.", "Within 0.3 eV of their top, the valence bands have maxima at a point near k = (0, 0.58, 0) (2 valleys), at the zone-boundary point k = (0.5, 0.5, 0) (2 valleys, 0.04 eV lower) and at a point near k = (0.15, 0.04, 0) (2 valleys, 0.28 eV lower). Here k is in the reciprocal axes of the conventional cell. Valleys with a barrier of under 15 meV between them count as one. Where two bands cross, the interpolation can make the crossing look like a valley.", "The sums count the calculated bands' states within 1.2 eV of the band edges, with BoltzTraP2's limit on the Fermi function's argument (fd._FD_XMAX) set to 60. For the second set, our script finds the mean squared velocity at each energy in bins of 0.005 meV, on up to eight randomly shifted k-meshes.", "BoltzTraP2 interpolated the bands from 749 k-points that symmetry leaves distinct, and misses further points near the edges by about 3 meV. As a check, the sums were repeated with those further points in the interpolation, and on a coarser mesh of the interpolated bands, each time with other random shifts. That changes the given tables of Seebeck coefficients and conductivities by 6% or less, with a coefficient's size taken as at least 86 μV/K and at most 500.", "The highest power factor is sought among the dopings of 10¹⁷ to 10²¹ per cm³ that give the coefficient the carriers' own sign, and leave the Fermi level within 0.5 eV of the gap. At 300 K its coefficient is under 100 μV/K in size, so the carriers' own conduction of heat would leave a poor thermoelectric.", "The remaining notes are on the crystal's structure and ground state.", "The crystal's relaxation began in space group Pnnm with 10 atoms in the primitive cell, and ended within 0.03 Å of the higher symmetry of space group Immm.", "The crystal lies 77 meV per atom above another structure of this formula, one built by analogy with a form of Bi₂Te₂S, in space group R-3m."]}, "run_times": {"this_property": ["r²SCAN single point, 2 runs (5 atoms): 7 s (64 k-points) and 9 s (243 k-points) on 4 vCPUs (AMD EPYC).", "r²SCAN single point with band energies, 5 runs (5 atoms, 64 k-points): from 6 s (bands at 17 k-points) to 10 s (bands at 93 k-points) on 4 vCPUs (AMD EPYC), summing to 38 s.", "r²SCAN+SOC single point with band energies, 4 runs (5 atoms, 64 k-points): from 9 s (bands at 50 k-points) to 33 s (bands at 199 k-points) on 16 vCPUs, summing to 74 s.", "BoltzTraP2, band interpolation and Boltzmann transport, 3 runs (5 atoms, 5 bands): from 30 s to 45 s (both of those: 749 irreducible k-points) on 4 vCPUs (AMD EPYC), summing to 1.8 min.", "BoltzTraP2, band interpolation and search for valleys (5 atoms, 5 bands, 749 irreducible k-points): 19 s on 4 vCPUs (Intel Xeon).", "Together these used 32 vCPU-minutes."]}}